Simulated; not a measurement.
{"title": "A matched pair for the selective deposition of Mo: MoOCl₄, with no inhibitor, on Mo(110) and on AlN", "precursor": "MoOCl₄ [tetrachlorooxomolybdenum]", "co-reactant": "H₂ [hydrogen]", "series": ["Selective deposition: each precursor, with no inhibitor, on two surfaces. The first is bare Mo(110), and the second is AlN(0001), with NH₂ on three in four of the top Al atoms and NH₃ on the rest", "Selective deposition: MoOCl₄ [tetrachlorooxomolybdenum], with no inhibitor, on two surfaces. The first is bare Mo(110), and the second is each member in turn"], "method": "Plane-wave PAW DFT, on periodic slabs. Learned potentials quenched any glass and proposed the poses and paths, and r²SCAN+rVV10 refined the lowest, so it gives the structures, bond lengths and charges. The other functionals' energies are single points on those structures, with hybrids only where the slab has a gap. A lower pose or path may exist, and only a few sorts of first reaction were searched.", "known_errors": "Such calculations failed our test of whether they predict a measured selectivity. A kinetic rule, which we fixed beforehand, turned their energies into a call of growth on one surface, on the other, or with no selectivity. It was right for 22 of 50 published cases (44%), where always saying “no selectivity” is right for 25. Of the 25 selective cases it got 6 and had 3 backwards, and it called 9 of the other 25 selective. Where all the functionals agreed it was right for 19 of 38. On 24 further cases it got 11, as does that same guess. This tests the slabs, the energies and that rule together, and says nothing of any one energy's accuracy. The simpler comparisons of rates that are given here weren't tested themselves, and neither they nor the methods' agreement should be read as a forecast of whether or where a film grows. Each surface is one small, ideal patch, which is taken to stay as it is. A rate is that of the most reactive site that was found, however scarce, so a face with few such sites can seem as reactive as one with many. Steps, grain boundaries, dirt, later reactions, the precursor's decomposition in the gas and the growth of nuclei are left out, so a ratio of first steps' rates isn't a film's selectivity. This method's transition states missed our check against measurements: r²SCAN+rVV10 put 18 of 19, mostly of small molecules on silicon and metals, lower against the gas than experiments do, and was off by 0.38 eV on average (76% of their mean size, or 3.7 decades in a rate at 250 °C), and rev-vdW-DF2 by 0.30 eV (59%). A second check judged r²SCAN+rVV10's mean errors by pass marks that we fixed beforehand. Its measurements are mostly of small molecules, and its desorptions mostly of weakly bound ones, near 200 K. The 55 free-energy barriers to desorption from metals were 22% off, mostly too high, which passes, but is no better than guessing one value for all (rev-vdW-DF2 was 30% off, mostly too low, and misses). Without Au and Ag r²SCAN+rVV10's error is 32%, which would miss. The 31 on bare oxides and graphite were 18% off, which passes (rev-vdW-DF2 was 29% off, and misses). The 20 prefactors of desorption were 1.5 decades off, mostly too high, which only just passes, but is no better than guessing one value for all. The 16 free-energy barriers to a first reaction on metals were 26% off, mostly too low, which misses (rev-vdW-DF2 was 26% off, mostly too low, and misses). The 14 free-energy barriers to a layer's decomposition on metals were 51% off, mostly too high, which misses, and is no better than guessing one value for all (rev-vdW-DF2 was 50% off, and misses). The worst was four times too high, in a perfect layer that left its fragments no free site, and 3 more layers gave no value. The 10 chances that a precursor reacts at a collision were 4.2 decades off, too high in 8, which misses, and is no better than guessing one value for all (rev-vdW-DF2 was 4.0 decades off, too high in 8, and misses). About half of those references are our estimates from the dose that saturates a face, whereas the calculation is for its best site. The 12 chances that H₂ or CH₄ reacts at a collision with a metal were 1.6 decades off, too high in 12, which passes (rev-vdW-DF2 was 1.0 decades off, too high in 10, and passes). The 43 full layers' densities were 27% off, which misses. On metals the outcome was right for 42 of 43 molecules that react on heating, and 18 of 27 that leave whole, which misses. Another 5 of its slowest cases hadn't ended. No rate was checked for a precursor of Mo, Ru or Hf, on a native oxide, or for any precursor on a layer.", "definitions": "Energies are electronic ones, in eV, with no zero-point term. A binding energy, a top and a reaction energy count from the surface and the molecule apart, and are negative where they lie lower. A reaction's top is its highest saddle, or what stands in for one, and its products may lie higher still. Its barrier is that top above the whole molecule's bound state, as it's given. No barrier was searched between that state and the gas or a path's start, so the desorption barrier is taken as the binding's size. A reaction's values are those of the site where its path was followed, and its product may lie lower at another. A table of the fastest reaction's rates takes each method's own fastest at each temperature. A star marks what is bound to the surface, and ·H a molecule or ligand that has taken up a hydrogen.", "rates": {"about": "Rates are by transition-state theory, from each named method's energies on r²SCAN+rVV10's structures, with a value for each temperature. The spread is the range of the methods' logarithms. rev-vdW-DF2 and optB88-vdW are close kin, so their agreement shows little. Gases are ideal, with their translation, rigid rotation, symmetry number and spin. Calculated vibrations are r²SCAN+rVV10's harmonic ones, of the whole molecule and of the surface's light atoms that it engages. A small imaginary one counts as real, and any under 50 cm⁻¹ is raised to that. Estimated vibrations come from a rule of ours, which turns a gas's rigid motions into soft vibrations and is fitted to calculated ones, so their prefactors are only typical ones. On 919 calculated states, most of them outside that fit, it misses the free energy's thermal part by 12% on average (about 13-fold in a rate at 280 °C), and by far more with bulky ligands, so it's shifted to match a like calculated state where there is one. Where H₂ meets a precursor's fragment, the estimate for a top or an added product is instead the median of the like calculated ones, which misses those by 7% on average. Every site is taken to cover 0.2 nm², to match the calculated one, to ignore its neighbours and to trap each molecule that strikes it while it's empty. Desorption follows from that by detailed balance. “At once” marks a constant over kT/h, about 10¹³ s⁻¹, where this theory fails and no spread is given. A reaction's rate is how fast an unreacted site is converted for good, if that were its only reaction. A product can fall back until its by-product leaves, or until a further step uses it up, which is assumed to take a second. Only the time that a site spends unreacted is counted, so a rate can exceed that step's. An H atom that splits off an arriving molecule on a metal is assumed not to return. The rate includes the wait for a molecule, so it can't exceed the collisions, and methods that all reach that limit may still differ on the barrier. Tunnelling, other conformers and a weakly bound molecule's free gliding are left out, so the spread isn't the whole error. These are single steps on an ideal face, and not rates of growth.", "celsius": [250, 400, 550], "pressures_Pa": {"precursor": 10, "co-reactant": 100}}, "surfaces": {"Mo(110)": {"is": "bare Mo(110)", "work_function_eV": {"r²SCAN+rVV10": 4.74}}, "AlN": {"is": "AlN(0001), with NH₂ on three in four of the top Al atoms and NH₃ on the rest", "note": "The slab is undoped, so the field of the crystal's spontaneous polarisation isn't screened by carriers. Its lowest empty level lies at its back, which narrows its gap and can take an adsorbate's electron.", "slab's_band_edges_from_the_vacuum_eV": {"r²SCAN+rVV10": {"highest_filled": -5.23, "lowest_empty": -2.35}, "HSE06-D3(BJ)": {"highest_filled": -5.87, "lowest_empty": -2.41}}}}, "precursor_on_the_clean_surfaces": {"Mo(110)": {"cell": "1.12 nm², 64 atoms before the gas, 3×3 k-points and 540 eV", "doubts": ["Some of these results are doubtful; see the notes after them."], "whole_molecule": "No adsorbed state in which it stays whole is given.", "fastest_reaction_by_r²SCAN+rVV10_at_400_C": {"equation": "MoOCl₄ → MoOCl₃* + Cl*", "doubts": ["Some of these results are doubtful; see the notes after them."], "sort": "scission of its Mo–Cl bond", "bader_charge_of_the_gas's_atoms_at_its_end_e": -2.13, "reaction_energy_eV": {"r²SCAN+rVV10": -7.1, "rev-vdW-DF2": -6.48, "optB88-vdW": -6.42, "spread": "0.68 eV (10%)"}, "vibrations": "calculated", "notes_on_the_results": {"doubts": ["No barrier was found on the path to its product, so its rate is an upper limit."]}}, "log10_rate_of_the_fastest_reaction_per_site_per_second": {"r²SCAN+rVV10": [4.2, 4.1, 4.1], "rev-vdW-DF2": [4.2, 4.1, 4.1], "optB88-vdW": [4.2, 4.1, 4.1], "spread": [0.0, 0.0, 0.0]}, "other_reactions": [{"equation": "MoOCl₄ → MoCl₄* + O*", "doubts": ["Some of these results are doubtful; see the notes after them."], "r²SCAN+rVV10": {"top_eV": -6.28, "reaction_energy_eV": -8.04}, "notes_on_the_results": {"doubts": ["Its saddle is DFT's version of a proposed path's top, and wasn't joined to the reactants and the product, so a higher one may lie on the way.", "Its reaction energy is that of a lower form of the product, to which no way was calculated."]}}], "notes_on_the_results": {"doubts": ["No bound state of the whole molecule was found.", "The search for poses also met a reacted state (MoOCl₄ → MoOCl* + Cl* + Cl* + Cl*) at about -8.4 eV in r²SCAN+rVV10, below the bound molecule and every product on the surface that is given. No path to it is given, so the molecule may be held more firmly than these values and rates suggest."]}}, "AlN": {"cell": "1.00 nm², 144 atoms before the gas, 1×1 k-points and 540 eV", "whole_molecule": {"held_by": "its charge, as an ion, with 1 hydrogen bond between its Cl and the face's H", "shortest_distances_Å": {"its Cl to the face's H": 2.58}, "bader_charge_of_the_bound_molecule_e": -0.47, "binding_energy_eV": {"r²SCAN+rVV10": -0.87, "rev-vdW-DF2": -0.75, "optB88-vdW": -1.0, "HSE06-D3(BJ)": -0.74, "spread": "0.26 eV (30%)"}, "vibrations": "calculated", "desorption": {"log10_prefactor_per_second_at_400_C": 16.4, "log10_rate_constant_per_second": {"r²SCAN+rVV10": [9.3, 10.9, 11.9], "rev-vdW-DF2": [10.5, 11.8, 12.6], "optB88-vdW": [8.1, 10.0, 11.1], "HSE06-D3(BJ)": [10.6, 11.9, 12.7], "spread": [2.5, 1.9, 1.6]}}}, "fastest_reaction_by_r²SCAN+rVV10_at_400_C": {"equation": "N–H* + MoOCl₄ → N–MoOCl₃* + HCl", "sort": "exchange of its Cl with the face's N–H", "lengths_at_its_top_Å": {"N–H, parting": 1.23, "Mo–Cl, parting": 2.46, "Mo–N, forming": 2.15}, "barrier_eV": {"r²SCAN+rVV10": 0.78, "rev-vdW-DF2": 0.78, "optB88-vdW": 0.88, "HSE06-D3(BJ)": 0.69, "spread": "0.19 eV (24%)"}, "top_eV": {"r²SCAN+rVV10": -0.09, "rev-vdW-DF2": 0.03, "optB88-vdW": -0.12, "HSE06-D3(BJ)": -0.05, "spread": "0.15 eV"}, "reaction_energy_with_the_by_product_in_the_gas_eV": {"r²SCAN+rVV10": -0.68, "rev-vdW-DF2": -0.53, "optB88-vdW": -0.67, "HSE06-D3(BJ)": -1.06, "spread": "0.53 eV (78%)"}, "the_same_with_the_product_settled_to_a_lower_form_which_the_rates_do_not_use_eV": {"r²SCAN+rVV10": -0.97, "rev-vdW-DF2": -0.81, "optB88-vdW": -0.95, "HSE06-D3(BJ)": -1.38, "spread": "0.57 eV (59%)"}, "desorption_barrier_of_the_by_product_eV": {"r²SCAN+rVV10": 0.51, "rev-vdW-DF2": 0.47, "optB88-vdW": 0.47, "HSE06-D3(BJ)": 0.57, "spread": "0.10 eV (20%)"}, "vibrations": "calculated", "log10_prefactor_per_second_at_400_C": 11.6, "notes_on_the_results": {"doubts": ["At its path's end the HCl has given its proton to another atom, so its desorption energy includes its forming again."]}}, "log10_rate_of_the_fastest_reaction_per_site_per_second": {"r²SCAN+rVV10": [0.1, -0.2, -0.3], "rev-vdW-DF2": [-1.0, -1.0, -1.0], "optB88-vdW": [0.3, 0.0, -0.1], "HSE06-D3(BJ)": [-0.3, -0.5, -0.5], "spread": [1.3, 1.0, 0.9]}, "other_reactions": [{"equation": "N–H* + MoOCl₄ → N–MoCl₄(OH)*", "doubts": ["Some of these results are doubtful; see the notes after them."], "r²SCAN+rVV10": {"top_eV": 0.29, "reaction_energy_eV": -0.75}, "notes_on_the_results": {"doubts": ["At 400 °C its product mostly falls back.", "Its reaction energy is that of a lower form of the product, to which no way was calculated."]}}], "notes_on_the_results": {"doubts": ["In r²SCAN+rVV10 both the bound molecule and the face have gained spin, so an electron has probably moved between them, and the binding includes that.", "The bound molecule is an ion, with a Bader charge of -0.5 e and no bond to the face."]}}}, "co_reactant_on_the_clean_surface": {"Mo(110)": {"cell": "1.12 nm², 64 atoms before the gas, 3×3 k-points and 510 eV", "whole_molecule": {"held_by": "2 bonds between its H and the face's Mo", "shortest_distances_Å": {"its H to the face's Mo": 1.88}, "its_most_stretched_bond": "H–H, by 17%", "bader_charge_of_the_bound_molecule_e": -0.17, "binding_energy_eV": {"r²SCAN+rVV10": -0.5, "rev-vdW-DF2": -0.4, "optB88-vdW": -0.35, "spread": "0.15 eV (30%)"}, "vibrations": "calculated", "desorption": {"log10_prefactor_per_second_at_400_C": 14.4, "log10_rate_constant_per_second": {"r²SCAN+rVV10": [10.2, 11.2, 11.7], "rev-vdW-DF2": [11.1, 11.9, 12.3], "optB88-vdW": [11.6, 12.3, 12.6], "spread": [1.4, 1.1, 0.9]}}}, "fastest_reaction_by_r²SCAN+rVV10_at_400_C": {"equation": "H₂ → H* + H*", "doubts": ["Some of these results are doubtful; see the notes after them."], "sort": "scission of its H–H bond", "lengths_at_its_top_Å": {"H–H, parting": 1.06}, "bader_charge_of_the_gas's_atoms_at_its_end_e": -0.98, "barrier_eV": {"r²SCAN+rVV10": 0.05, "rev-vdW-DF2": 0.07, "optB88-vdW": 0.08, "spread": "0.03 eV"}, "top_eV": {"r²SCAN+rVV10": -0.45, "rev-vdW-DF2": -0.34, "optB88-vdW": -0.27, "spread": "0.18 eV (40%)"}, "reaction_energy_eV": {"r²SCAN+rVV10": -1.62, "rev-vdW-DF2": -1.41, "optB88-vdW": -1.33, "spread": "0.29 eV (18%)"}, "vibrations": "calculated", "log10_prefactor_per_second_at_400_C": 13.0, "notes_on_the_results": {"doubts": ["By r²SCAN+rVV10 at 400 °C its H could return within a second, so its rate holds only if that H is carried off."]}}, "log10_rate_of_the_fastest_reaction_per_site_per_second": {"r²SCAN+rVV10": [6.2, 6.2, 6.1], "rev-vdW-DF2": [6.2, 6.1, 6.0], "optB88-vdW": [6.2, 6.0, 5.9], "spread": [0.0, 0.2, 0.2]}}}, "co_reactant_on_what_the_precursor_leaves_at_250_C": {"AlN": {"the_fragment": "It's the product of N–H* + MoOCl₄ → N–MoOCl₃* + HCl. The fragment is taken as given. By r²SCAN+rVV10 at 250 °C and 10 Pa it forms at 10^0.1 s⁻¹ for each site. That first reaction has doubts of its own. An atom that is called the face's may be the fragment's.", "cell": "1.00 nm², 148 atoms before the gas, 1×1 k-points and 540 eV", "doubts": ["Some of these results are doubtful; see the notes after them."], "whole_molecule": {"held_by": "no bond or hydrogen bond, going by distances", "shortest_distances_Å": {"its H to the face's H": 2.36}, "bader_charge_of_the_bound_molecule_e": 0.0, "binding_energy_eV": {"r²SCAN+rVV10": -0.11, "rev-vdW-DF2": -0.11, "optB88-vdW": -0.14, "HSE06-D3(BJ)": -0.12, "ωB97M-V": -0.13, "spread": "0.03 eV (27%)"}, "vibrations": "calculated", "desorption": {"log10_prefactor_per_second_at_400_C": 12.5, "log10_rate_constant_per_second": {"r²SCAN+rVV10": [12.6, 12.6, 12.6], "rev-vdW-DF2": [12.5, 12.6, 12.5], "optB88-vdW": [12.3, 12.4, 12.4], "HSE06-D3(BJ)": [12.4, 12.5, 12.5], "ωB97M-V": [12.4, 12.5, 12.4], "spread": [0.3, 0.2, 0.2]}}}, "fastest_reaction_by_r²SCAN+rVV10_at_400_C": {"equation": "MoOCl₃* + H₂ → MoHOCl₂* + HCl", "sort": "transfer of its hydrogen to the fragment's Cl", "lengths_at_its_top_Å": {"H–H, parting": 0.78, "Mo–Cl, parting": 4.66, "Mo–H, forming": 2.29}, "barrier_eV": {"r²SCAN+rVV10": 0.96, "rev-vdW-DF2": 0.93, "optB88-vdW": 0.95, "HSE06-D3(BJ)": 0.99, "ωB97M-V": 1.16, "spread": "0.23 eV (24%)"}, "top_eV": {"r²SCAN+rVV10": 0.86, "rev-vdW-DF2": 0.82, "optB88-vdW": 0.81, "HSE06-D3(BJ)": 0.87, "ωB97M-V": 1.04, "spread": "0.23 eV (27%)"}, "reaction_energy_with_the_by_product_in_the_gas_eV": {"r²SCAN+rVV10": 0.88, "rev-vdW-DF2": 0.86, "optB88-vdW": 0.93, "HSE06-D3(BJ)": 0.71, "ωB97M-V": 0.68, "spread": "0.25 eV (28%)"}, "desorption_barrier_of_the_by_product_eV": {"r²SCAN+rVV10": 0.44, "rev-vdW-DF2": 0.41, "optB88-vdW": 0.47, "HSE06-D3(BJ)": 0.4, "ωB97M-V": 0.27, "spread": "0.20 eV (45%)"}, "vibrations": "calculated", "log10_prefactor_per_second_at_400_C": 10.7}, "log10_rate_of_the_fastest_reaction_per_site_per_second": {"r²SCAN+rVV10": [-4.8, -2.9, -1.6], "rev-vdW-DF2": [-4.5, -2.6, -1.4], "optB88-vdW": [-4.4, -2.5, -1.3], "HSE06-D3(BJ)": [-5.0, -3.0, -1.7], "ωB97M-V": [-6.6, -4.2, -2.7], "spread": [2.2, 1.7, 1.4]}, "other_reactions": [{"equation": "MoOCl₃* + H₂ → MoHCl₃(OH)*", "r²SCAN+rVV10": {"top_eV": 1.92, "reaction_energy_eV": 0.54}, "notes_on_the_results": {"doubts": ["At 400 °C its product mostly falls back."]}}], "notes_on_the_results": {"doubts": ["D3's coefficients for Mo switch near these structures, by a step of about 0.11 eV for each such atom, so HSE06-D3(BJ)'s values are less sure."]}}}, "comparison": {"about": "These are calculated steps on ideal slabs, and no forecast of whether or where a film grows, even where the methods agree. A rule that we built on such steps called 22 of 50 published cases of selective deposition rightly (44%), where always saying “no selectivity” gets 25. What follows comes from the same states as the rates above. The precursor's uptake is how often an empty site gains it for at least a second. Where the bound molecule stays that long, every collision is assumed to count, less any that a calculated saddle before that state turns back. Otherwise it's the collisions times the chance of its likeliest reaction that leaves its central atom there. It has a range where a product can fall back or carry that atom off, or where the whole molecule, if it ignored its neighbours, would fill most sites but leaves within a second, as the further step that uses that state up takes a second or no time. Where r²SCAN+rVV10 has a by-product leave within that second, its calculated exit is the further step, and gives no range.", "log10_of_the_precursor's_uptake_on_Mo(110)_over_that_on_AlN": {"r²SCAN+rVV10": [4.1, 4.3, 4.3], "rev-vdW-DF2": [5.2, 5.1, 5.1], "optB88-vdW": [3.8, 4.1, 4.2], "spread": [1.4, 1.0, 0.9]}, "at_400_C": "By r²SCAN+rVV10, on Mo(110) the precursor is taken up by reacting (MoOCl₄ → MoOCl₃* + Cl*), at about 10^4 s⁻¹. On Mo(110) DFT didn't search for a barrier on the way to that path's start, so the rate may be too high. On AlN the precursor is taken up by reacting (N–H* + MoOCl₄ → N–MoOCl₃* + HCl), at about 10^0 s⁻¹. Its calculated uptake is at least tenfold faster on Mo(110) by all 3 methods. It's over 1 s⁻¹ on both by optB88-vdW."}, "run_times": {"about": "Measured hours of all the calculations that this pair draws on, most of which other records share. A card is a GPU.", "programs": ["dft", "dft", "PET-MAD-S 1.6.0", "simple-dftd3 1.7"], "r²SCAN+rVV10": {"core_hours": 528.46, "card_hours": 0.03}, "rev-vdW-DF2": {"core_hours": 19.7}, "optB88-vdW": {"core_hours": 22.41}, "HSE06-D3(BJ)": {"core_hours": 34.97}, "ωB97M-V": {"core_hours": 42.42}, "searches, and other runs": {"core_hours": 156.56, "card_hours": 0.14}}}